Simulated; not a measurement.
{"formula": "YCoAl2", "space_group": "Cmcm", "property": "optical response and colour of a metal", "method": {"name": "r²SCAN", "program": "dft", "known_error": "In our tests on 21 metals, its reflectance near 633 nm missed the measured one by 4 percentage points in the median, but by 19 to 28 in copper, TiN and AuAl₂, and in an earlier test by 38 in VN."}, "notes": ["The spectrum is that of independent particles, without local fields or spin–orbit coupling. The free electrons' damping isn't calculated, but taken as 0.1 eV. The transitions between bands are smeared by 0.1 eV, and their lifetimes, which would smooth peaks and dips, are left out.", "A reflectance is a flat surface's at normal incidence, and the colour is that of its mirror reflection in daylight. They and ε are means over polarisations. The film is free-standing and has that mean ε, and the sunlight is AM1.5G. The sphere is far smaller than the wavelength, and a value for a range is a mean over photon energy. The dip is the lowest clear local minimum from 390 to 750 nm, and its place is only rough.", "The lowest plasmon is taken as the first energy at which ε₁ rises through zero with an ε₂ under 2, or under 5 if that zero is sharp. The strongest peak of energy loss can lie far higher. Over 8 eV ε₁ often grazes zero, so the plasmon can be many eV wide, and another zero could have counted. Its energy hasn't been tested against measurement.", "The remaining notes are on the crystal's structure and ground state.", "r²SCAN puts the magnetic metals Cr, Fe and Co too low in energy beside many of their compounds, so one that has been made can seem unstable, most of all where that element is among its competing phases."], "structure": {"cell": {"a": 4.004, "b": 10.134, "c": 6.959}, "sites": [["Y", "4c", 0, 0.0581, 0.25], ["Co", "4c", 0, 0.7843, 0.25], ["Al", "8f", 0, 0.3352, 0.0568]], "relaxed_in": "r²SCAN", "starting_structure": "a calculated one from the Materials Project"}, "values": {"unscreened_plasma_energy_of_free_electrons_eV": 3.68, "least_unscreened_plasma_energy_over_polarisations_eV": 2.96, "polarisation_of_plasmon_and_onset": "along a", "lowest_plasmon_eV": 15.18, "interband_onset_eV": null, "reflectance_percent": {"450 nm": 54, "550 nm": 51, "633 nm": 51, "650 nm": 52}, "permittivity_at_633_nm": {"ε1": 1.6, "ε2": 18}, "dip_in_reflectance": {"wavelength_nm": 530, "reflectance_percent": 51}, "interband_ε2": {"0.5 eV": 48, "0.75 eV": 37, "1 eV": 26, "1.25 eV": 20, "1.5 eV": 20, "2 eV": 18, "3 eV": 12, "5 eV": 7.9}, "colour_CIELAB": {"L*": 77, "a*": 1, "b*": -2, "C*": 3}, "sunlight_absorbed_by_an_opaque_piece_percent": 44, "daylight_through_a_10_nm_film_percent": 25, "width_of_hyperbolic_range_eV": 0.0, "absorption_of_a_small_sphere_in_water_um2_per_um3": {"400 to 700 nm": 16, "700 to 1350 nm": 6.1}, "mean_interband_ε2_from_800_to_2500_nm": 28}, "ground_state": {"method": "r²SCAN", "program": "dft", "energy_above_hull_meV_per_atom": 15, "magnetic_order": "none"}, "notes_on_the_results": {"notes": ["The free electrons' plasma energy is 3.68 eV (4.3 along a, 3.0 along b and 3.7 along c). The plasmon is given for light polarised along a, where the crystal conducts best. That polarisation's ε₁ first rises through zero at 3.84 eV, but with an ε₂ of 6.2 that is too damped to count as a plasmon. The lowest zero that is sharp, or has little loss, is the plasmon at 15.18 eV.", "For light polarised along a, the ε₂ of the transitions between bands is already over 1 at 0.3 eV, the lowest energy that is looked at, so no onset is given. A clear window, in which it stays under 1 just above the plasmon, is looked for only where the plasmon lies under 5 eV.", "At 633 nm, by axis, ε is −3.6 + 17i along a, 5.7 + 24i along b and 2.5 + 14i along c. Depending on the polarisation, it reflects 55% along a, 53% along b and 45% along c, a contrast of 10 points.", "The absorption of a small sphere of it in water has no strong, clear peak between 0.5 and 5 eV, but rises to 59 μm² per μm³ by 5 eV. The sphere's plasmon needs ε₁ near −3.5 and a small ε₂.", "From 1.11 eV to 2.51 eV, ε₁ is negative for one polarisation and positive for another, and that is the widest of several such stretches. But to count as hyperbolic it has to be larger in size than ε₂ in both, and no such range is 0.05 eV wide. Within that stretch it comes nearest at 1.36 eV, where ε is −7.1 + 24i along a, 8.9 + 16i along b and 1.3 + 17i along c."]}, "run_times": {"this_property": ["r²SCAN single point with independent-particle optics (8 atoms, 480 k-points, 62 empty bands): 16 min on 4 vCPUs (Intel Xeon)."]}}